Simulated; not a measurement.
{"formula": "Zr8N5", "space_group": "P-4m2", "property": "electron–phonon coupling and superconductivity", "method": {"name": "Harmonic phonons and their coupling to the electrons by linear response in r²SCAN, without spin–orbit coupling, and then the isotropic Eliashberg equations, with an assumed μ* of 0.13, the conventional value (arXiv:cond-mat/9604124), which we take at the phonons' root mean square energy", "program": "dft", "known_error": "In our tests on 39 superconductors it gave 0.3 to 5.5 times the measured transition temperature, and typically 1.3 times, on 20 its λ was typically 1.5 times the value inferred from experiment, and a few metals that hardly superconduct, or don't, got transitions of up to 12 K."}, "notes": ["The mesh of phonons stands for a supercell 13 Å wide. The electrons' smearing of 0.4 eV, with which the phonons were calculated, can hide a weak charge-density wave. For the sums over the Fermi surface, the phonons and their coupling were interpolated onto a much denser mesh.", "Our own script gets the gap at 0 K, which is Δ and not 2Δ, from the isotropic transition by Mitrović's fit, the coherence length from that gap, and the penetration depth from λ and the plasma energy, as means over directions for a crystal without defects."], "caution": "Some of these results are doubtful; see the notes after them.", "structure": {"cell": {"a": 4.564, "c": 9.342}, "sites": [["Zr", "2e", 0, 0, 0.2421], ["Zr", "2f", 0.5, 0.5, 0.2561], ["Zr", "2g", 0, 0.5, 0.0135], ["Zr", "2g", 0, 0.5, 0.4858], ["N", "1a", 0, 0, 0], ["N", "1b", 0.5, 0.5, 0], ["N", "1c", 0.5, 0.5, 0.5], ["N", "2g", 0, 0.5, 0.2469]], "relaxed_in": "r²SCAN", "starting_structure": "a calculated one, made by putting other elements into a structure from the Materials Project or the Crystallography Open Database and relaxing it with the learned potential PET-OMat"}, "values": {"electron_phonon_coupling_lambda": 0.4, "lambda_by_the_element_that_moves": {"Zr": 0.29, "N": 0.11}, "three_lowest_branches_share_of_lambda_percent": 19, "most_strongly_coupled_share_of_the_zone_that_gives_half_of_lambda_percent": 44, "superconducting_temperature_K": 0.42, "superconducting_temperature_at_other_mu_star_K": {"0.10": 1.0, "0.16": 0.14}, "superconducting_temperature_anisotropic_K": 0.4, "superconducting_temperature_by_mcmillans_formula_K": 0.52, "superconducting_temperature_by_allen_and_dynes_formula_K": 0.53, "superconducting_gap_meV": 0.064, "london_penetration_depth_nm": 74, "coherence_length_nm": 970, "sommerfeld_coefficient_with_phonon_enhancement_mJ_per_K2_per_mol_of_formula_units": 15, "states_of_both_spins_at_fermi_level_per_eV_per_atom": 0.34, "plasma_energy_eV": 3.2, "root_mean_square_fermi_speed_1e6_m_per_s": 0.41, "coupling_weighted_logarithmic_mean_phonon_energy_meV": 25, "coupling_weighted_root_mean_square_phonon_energy_meV": 36, "lambda_times_mean_square_phonon_energy_meV2": 500, "phonon_energy_below_which_half_of_lambda_lies_meV": 23, "highest_phonon_energy_meV": 69}, "ground_state": {"method": "r²SCAN", "program": "dft", "energy_above_hull_meV_per_atom": 31, "magnetic_order": "none"}, "notes_on_the_results": {"notes": ["The density of states is averaged over much less than 0.1 eV, and a mean over that range differs from it.", "The anisotropic transition temperature is from equations that let the gap vary over the Fermi surface, and follow the density of states away from the Fermi level. At a quarter of that temperature, the middle 90% of the states at the Fermi level have gaps of 0.029 to 0.079 meV, a spread of 93% of their mean. With a transition under 1 K, that spread is unsure, and isn't among the values.", "With an eighth of the points on the mesh for the Fermi surface, λ comes out within 1%, and the transition within 0.1 K. The density of states on the mesh for the Fermi surface is 10% below the converged one, so λ is probably about as much too low. The figure that is given for the states at the Fermi level is the converged one, and not the mesh's. There were 2 runs, in which the phonons' mesh, the k-points and the Fermi surface's mesh stood for supercells of the following widths. At 13, 39 and 103 Å, the Fermi surface wasn't well resolved, and λ was 0.40. The run at 13, 39 and 155 Å gave this result. The phonons' own mesh wasn't refined. At q = (0, 0, 0.5), q = (0.5, 0, 0.5) and q = (0.5, 0.5, 0.5) in the reciprocal axes of the cell that is given, where a distortion would double the primitive cell, the phonons are merely interpolated, so an instability there could be missed."]}, "run_times": {"this_property": ["r²SCAN single point, 2 runs (13 atoms): 9 s (75 k-points) and 30 s (486 k-points) on 4 vCPUs (Intel Xeon).", "r²SCAN relaxation (13 atoms, 192 k-points, 2 steps): 20 s on 4 vCPUs (Intel Xeon 6975P-C).", "r²SCAN DFPT electron–phonon coupling with its ground state, Boltzmann resistivity and Eliashberg equations, 2 runs (13 atoms, 216 k-points, 8-point q-mesh): 76 min (4,096-point fine k- and q-mesh) and 95 min (13,824-point fine k- and q-mesh) on 60 vCPUs (Intel Xeon).", "Together these used 171 vCPU-hours."]}}